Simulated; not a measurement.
{"formula": "HfGeS", "space_group": "P4/nmm", "property": "Seebeck coefficient against doping and temperature", "of": {"carriers": "electrons"}, "method": {"name": "Boltzmann equation at a constant relaxation time, on r²SCAN's bands with spin–orbit coupling", "program": "The DFT code and BoltzTraP2 26.3.1", "known_error": "In our tests on six undoped semimetals at 300 K, it had the wrong sign in four, and missed the measured coefficients by 9 to 177 μV/K. In later tests with the DFT code on ScAs and WSi₂, whose bands overlap by over 1 eV, it had the right signs, and missed their small coefficients by up to 7 μV/K. Our only test on a doped crystal whose bands overlap by over 0.1 eV in r²SCAN was Cu₃SbSe₄, which is really a semiconductor, and there it missed measured coefficients by up to 340 μV/K."}, "notes": ["BoltzTraP2 interpolated the bands from 699 k-points that symmetry leaves distinct, and misses further points near the edges by about 13 meV.", "Each mass is that of one parabolic band with as many electrons and the same conductivity or Seebeck coefficient. Those are of the electrons alone, and count the undoped crystal's own among them.", "The values without an axis are for grains of all orientations side by side.", "While one sign of carrier conducts, the coefficient depends on how the relaxation time changes with energy, and not on its length. The second set of values has scattering in proportion to the density of states, which in doped crystals missed measurements by more, nearly always falling short, and sometimes had the wrong sign. Among undoped semimetals it had the measured sign in CoSi, NbP, NbAs, TaAs and ScAs, but on r²SCAN's bands not in Fe₂VAl.", "Doping only moves the Fermi level in the static crystal's bands, which is crude at 10²¹ per cm³. Phonon drag and polarons are left out, and whether the crystal can be so doped or so heated isn't calculated."], "caution": "Some of these results are doubtful; see the notes after them.", "values": {"seebeck_coefficient_microvolt_per_K": null}, "structure": {"origin_choice": 2, "cell": {"a": 3.617, "c": 7.965}, "sites": [["Hf", "2c", 0.25, 0.25, 0.2731], ["Ge", "2a", 0.75, 0.25, 0], ["S", "2c", 0.25, 0.25, 0.6201]], "relaxed_in": "r²SCAN", "starting_structure": "a measured one from the Crystallography Open Database"}, "ground_state": {"method": "r²SCAN", "program": "dft", "energy_above_hull_meV_per_atom": 0, "magnetic_order": "none"}, "notes_on_the_results": {"notes": ["The interpolation misses further points near the edges by about 13 meV, which is more than our check allows. So the figures are only a guide, and aren't counted as this crystal's values.", "The undoped crystal's own electrons and holes change the coefficient by 10 μV/K or more up to 10²¹ per cm³ at 300 K, up to 10²¹ at 600 K and up to 10²¹ at 900 K, and the second set's often at heavier doping and lower temperature too. Those values, of which some even have their sign reversed, hang on the overlap, and on giving electrons and holes the same relaxation time. r²SCAN can close a real gap.", "The bands have an overlap of 0.42 eV, against an overlap of 0.47 eV without spin–orbit coupling. A narrow gap or an overlap can change much with the method, and these results with it.", "Within 0.3 eV of their bottom, the conduction bands have minima at Γ (one valley), at a point near k = (0.27, 0.09, 0.5) (8 valleys, 0.08 eV higher), at a point near k = (0.2, 0.2, 0) (4 valleys, 0.22 eV higher) and at a point near k = (0.42, 0, 0.04) (4 valleys, 0.30 eV higher). Here k is in the reciprocal axes of the conventional cell. Valleys with a barrier of under 15 meV between them count as one.", "If the real crystal has a gap, even HSE06 may leave it too narrow or closed, since the structure was relaxed without one, which can move the bonds that set it.", "The undoped values hang on the overlap, and the coefficient above all on the assumption that electrons and holes have the same relaxation time.", "The highest power factor is sought among the dopings of 10¹⁷ to 10²¹ per cm³ that give the coefficient the carriers' own sign, and leave the Fermi level within 0.5 eV of the overlap. At 300, 600 and 900 K it is still rising at one of those limits. At 300, 600 and 900 K its coefficient is under 100 μV/K in size, so the carriers' own conduction of heat would leave a poor thermoelectric."]}, "run_times": {"this_property": ["r²SCAN+SOC single point with band energies, 4 runs (6 atoms, 486 k-points): from 14 s (bands at 50 k-points) to 30 s (bands at 262 k-points) on 16 vCPUs (AMD EPYC), summing to 87 s.", "BoltzTraP2, band interpolation and Boltzmann transport (6 atoms, 7 bands, 699 irreducible k-points): 31 s on 4 vCPUs (Intel Xeon).", "BoltzTraP2, band interpolation and search for valleys (6 atoms, 7 bands, 699 irreducible k-points): 28 s on 4 vCPUs (Intel Xeon).", "Together these used 27 vCPU-minutes."]}}